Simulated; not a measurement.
{"material": "amorphous Nd₀.₅Zr₀.₅O₁.₅N₀.₁₇ on GaN", "family": "amorphous insulators on GaN and silicon carbide", "design": {"channel": "GaN", "host": "Nd", "guest": "Zr", "share": 0.5, "nitrogen": 0.1}, "what": "one periodic stack of amorphous Nd₀.₅Zr₀.₅O₁.₅N₀.₁₇ and GaN(0001), with two interfaces", "formula": "Ga120Nd19Zr19H18N127O65", "method": "Quenched from the melt with the learned potential PET-MAD, and partly relaxed in r²SCAN (our DFT code) with the channel's inner planes held. The barriers use this stack's line-up, HSE06 edges for the channel, and dielectric-dependent PBE0 edges for the vibrating glass. The channel is two mirrored halves, whose backs are capped with hydrogen and face each other across a gap.", "check_against_measurements": {"summary": "Barriers for holes were compared with 18 photoemission values from three groups, mostly of simple oxides on GaN. A change of insulator within one group's values was 0.63 eV off, against 1.03 eV for predicting no change, but among the metal oxides alone it was hardly better than predicting no change. Barriers for electrons failed the same check (1.6 eV off, no better than no change), and oxynitrides, the interface's own dipole and the other properties are unchecked.", "properties": {"barrier for holes": {"bar": "missed, with an error in a change of 0.63 eV, where 0.5 was allowed and predicting no change gives 1.03", "least_change_taken_as_resolved": "0.65 eV"}}, "failed": {"barrier for electrons": "an error in a change of 1.63 eV, against a bar of 0.50 and 1.60 for predicting no change"}}, "known_limit": "Against 12 measured cases on GaN and SiC, ten of this method's conduction edges were within about 0.8 eV, as often high as low. MgO's was about 3 eV too low, and that of an oxide of Al and Ti 1.5 eV too high. So a change in the barrier for electrons between insulators was no better than predicting none. Where our DFT code holds a lanthanide's 4f shell in the core, it uses pslibrary's PAW files with an added f projector. That projector was set by agreement with VASP, so a repeat in VASP isn't wholly independent.", "caveats": ["The learned potential treated Nd as La. DFT has Nd with its 4f shell in the core, so the edges leave out any 4f levels.", "By our own rule, a cell is partly crystallised if its cations' strongest Bragg peak is over half a perfect crystal's. Glassy ones have 0.15 to 0.4 of it, and some lie between.", "The hybrid's gaps of these glasses can miss those of real films by about 2 eV either way. Silica's is 9.9 eV against a measured 8.9 (Afanas'ev and Stesmans, 2000), and MgO's barriers on GaN are 2.3 eV for holes and 0.1 for electrons, against a measured 1.2 and 2.8 (Supardan and colleagues, 2019)."], "against_photoemission": "This very pair wasn't compared. In the check's ZrO₂ on GaN, the insulator's conduction edge over the channel's valence edge is 0.32 eV below one group's measured value, and the barrier for holes is 0.75 eV above one group's measured value. Nitrogen moves the valence edge, and this design may miss by another amount.", "quench_ps": 13.8, "partly_crystallised": false, "strongest_bragg_peak_of_the_cations": 0.228, "barriers_ev": {"electrons": 1.324, "holes": 0.377}, "r2scan_gap_at_one_k_point_ev": 1.815, "largest_force_left_ev_angstrom": 0.121, "structure_from_learned_potential": {"lattice_angstrom": [[9.567, 5.524, 0.0], [-9.567, 5.524, 0.0], [0.0, 0.0, 46.344]], "sites_fractional": [["Ga", 0.9977, 0.4996, 0.6039], ["Ga", 0.1693, 0.8369, 0.6039], ["Ga", 0.9999, 0.0028, 0.6031], ["Ga", 0.1681, 0.3377, 0.6063], ["Ga", 0.3311, 0.6646, 0.6065], ["Ga", 0.3335, 0.167, 0.6036], ["Ga", 0.4949, 0.5004, 0.607], ["Ga", 0.6642, 0.8339, 0.6043], ["Ga", 0.4988, 0.001, 0.6055], ["Ga", 0.6669, 0.3327, 0.6038], ["Ga", 0.8363, 0.6694, 0.6081], ["Ga", 0.8319, 0.1661, 0.6048], ["N", 0.1667, 0.6669, 0.5919], ["N", 0.3349, 0.0021, 0.5905], ["N", 0.1679, 0.1713, 0.5911], ["N", 0.3326, 0.5014, 0.5916], ["N", 0.4958, 0.8324, 0.5917], ["N", 0.5, 0.3364, 0.5921], ["N", 0.6668, 0.6655, 0.5934], ["N", 0.831, 0.0003, 0.591], ["N", 0.6658, 0.1655, 0.591], ["N", 0.8323, 0.503, 0.5917], ["N", 0.9993, 0.8337, 0.592], ["N", 0.9995, 0.3324, 0.5916], ["Ga", 0.1674, 0.6667, 0.5494], ["Ga", 0.3339, 0.0003, 0.5488], ["Ga", 0.1671, 0.1679, 0.5491], ["Ga", 0.3335, 0.5003, 0.5495], ["Ga", 0.4989, 0.833, 0.5495], ["Ga", 0.5, 0.3343, 0.5495], ["Ga", 0.6669, 0.666, 0.5502], ["Ga", 0.8327, 0.0002, 0.5489], ["Ga", 0.6665, 0.1662, 0.5491], ["Ga", 0.8333, 0.5011, 0.5494], ["Ga", 0.9993, 0.8326, 0.5494], ["Ga", 0.0002, 0.3329, 0.5493], ["N", 0.0, 0.5, 0.5356], ["N", 0.1667, 0.8333, 0.5356], ["N", 0.0, 0.0, 0.5356], ["N", 0.1667, 0.3333, 0.5356], ["N", 0.3333, 0.6667, 0.5356], ["N", 0.3333, 0.1667, 0.5356], ["N", 0.5, 0.5, 0.5356], ["N", 0.6667, 0.8333, 0.5356], ["N", 0.5, 0.0, 0.5356], ["N", 0.6667, 0.3333, 0.5356], ["N", 0.8333, 0.6667, 0.5356], ["N", 0.8333, 0.1667, 0.5356], ["Ga", 0.0, 0.5, 0.4933], ["Ga", 0.1667, 0.8333, 0.4933], ["Ga", 0.0, 0.0, 0.4933], ["Ga", 0.1667, 0.3333, 0.4933], ["Ga", 0.3333, 0.6667, 0.4933], ["Ga", 0.3333, 0.1667, 0.4933], ["Ga", 0.5, 0.5, 0.4933], ["Ga", 0.6667, 0.8333, 0.4933], ["Ga", 0.5, 0.0, 0.4933], ["Ga", 0.6667, 0.3333, 0.4933], ["Ga", 0.8333, 0.6667, 0.4933], ["Ga", 0.8333, 0.1667, 0.4933], ["N", 0.1667, 0.6667, 0.4795], ["N", 0.3333, 1.0, 0.4795], ["N", 0.1667, 0.1667, 0.4795], ["N", 0.3333, 0.5, 0.4795], ["N", 0.5, 0.8333, 0.4795], ["N", 0.5, 0.3333, 0.4795], ["N", 0.6667, 0.6667, 0.4795], ["N", 0.8333, 1.0, 0.4795], ["N", 0.6667, 0.1667, 0.4795], ["N", 0.8333, 0.5, 0.4795], ["N", 0.0, 0.8333, 0.4795], ["N", 1.0, 0.3333, 0.4795], ["Ga", 0.1667, 0.6667, 0.4373], ["Ga", 0.3333, 1.0, 0.4373], ["Ga", 0.1667, 0.1667, 0.4373], ["Ga", 0.3333, 0.5, 0.4373], ["Ga", 0.5, 0.8333, 0.4373], ["Ga", 0.5, 0.3333, 0.4373], ["Ga", 0.6667, 0.6667, 0.4373], ["Ga", 0.8333, 1.0, 0.4373], ["Ga", 0.6667, 0.1667, 0.4373], ["Ga", 0.8333, 0.5, 0.4373], ["Ga", 0.0, 0.8333, 0.4373], ["Ga", 1.0, 0.3333, 0.4373], ["N", 0.0, 0.5, 0.4235], ["N", 0.1667, 0.8333, 0.4235], ["N", 0.0, 0.0, 0.4235], ["N", 0.1667, 0.3333, 0.4235], ["N", 0.3333, 0.6667, 0.4235], ["N", 0.3333, 0.1667, 0.4235], ["N", 0.5, 0.5, 0.4235], ["N", 0.6667, 0.8333, 0.4235], ["N", 0.5, 0.0, 0.4235], ["N", 0.6667, 0.3333, 0.4235], ["N", 0.8333, 0.6667, 0.4235], ["N", 0.8333, 0.1667, 0.4235], ["Ga", 0.0, 0.5, 0.3813], ["Ga", 0.1667, 0.8333, 0.3813], ["Ga", 0.0, 0.0, 0.3813], ["Ga", 0.1667, 0.3333, 0.3813], ["Ga", 0.3333, 0.6667, 0.3813], ["Ga", 0.3333, 0.1667, 0.3813], ["Ga", 0.5, 0.5, 0.3813], ["Ga", 0.6667, 0.8333, 0.3813], ["Ga", 0.5, 0.0, 0.3813], ["Ga", 0.6667, 0.3333, 0.3813], ["Ga", 0.8333, 0.6667, 0.3813], ["Ga", 0.8333, 0.1667, 0.3813], ["N", 0.1667, 0.6667, 0.3674], ["N", 0.3333, 1.0, 0.3674], ["N", 0.1667, 0.1667, 0.3674], ["N", 0.3333, 0.5, 0.3674], ["N", 0.5, 0.8333, 0.3674], ["N", 0.5, 0.3333, 0.3674], ["N", 0.6667, 0.6667, 0.3674], ["N", 0.8333, 1.0, 0.3674], ["N", 0.6667, 0.1667, 0.3674], ["N", 0.8333, 0.5, 0.3674], ["N", 0.0, 0.8333, 0.3674], ["N", 1.0, 0.3333, 0.3674], ["H", 0.3333, 1.0, 0.3454], ["H", 0.1667, 0.1667, 0.3454], ["H", 0.3333, 0.5, 0.3454], ["H", 0.5, 0.8333, 0.3454], ["H", 0.6667, 0.6667, 0.3454], ["H", 0.6667, 0.1667, 0.3454], ["H", 0.8333, 0.5, 0.3454], ["H", 0.0, 0.8333, 0.3454], ["H", 1.0, 0.3333, 0.3454], ["Ga", 0.9965, 0.502, 0.002], ["Ga", 0.1673, 0.8334, 0.9994], ["Ga", 0.0077, 0.0023, 0.9996], ["Ga", 0.1688, 0.3329, 0.0018], ["Ga", 0.327, 0.6621, 0.9976], ["Ga", 0.3417, 0.1687, 0.998], ["Ga", 0.495, 0.4941, 0.9988], ["Ga", 0.6725, 0.833, 0.9996], ["Ga", 0.4997, 0.9985, 0.0068], ["Ga", 0.6708, 0.3488, 0.9952], ["Ga", 0.8367, 0.6718, 0.9995], ["Ga", 0.8356, 0.1683, 0.0074], ["N", 0.1666, 0.6672, 0.0142], ["N", 0.3349, 0.0005, 0.0143], ["N", 0.1734, 0.1675, 0.0135], ["N", 0.3323, 0.5016, 0.0144], ["N", 0.5013, 0.8309, 0.0123], ["N", 0.5035, 0.3331, 0.0135], ["N", 0.6654, 0.6643, 0.0132], ["N", 0.8373, 0.0014, 0.0138], ["N", 0.6675, 0.1714, 0.0116], ["N", 0.8324, 0.504, 0.0144], ["N", 0.0035, 0.8363, 0.0142], ["N", 0.0005, 0.3351, 0.0152], ["Ga", 0.1674, 0.6673, 0.0559], ["Ga", 0.3312, 0.0003, 0.0567], ["Ga", 0.1682, 0.1666, 0.0557], ["Ga", 0.3341, 0.5007, 0.0559], ["Ga", 0.4996, 0.8304, 0.0561], ["Ga", 0.5005, 0.3335, 0.0552], ["Ga", 0.6663, 0.6648, 0.0555], ["Ga", 0.8342, 0.9981, 0.0568], ["Ga", 0.6666, 0.1697, 0.0568], ["Ga", 0.8326, 0.5007, 0.056], ["Ga", 0.0003, 0.833, 0.056], ["Ga", 0.0023, 0.3357, 0.0574], ["N", 0.0, 0.5, 0.0699], ["N", 0.1667, 0.8333, 0.0699], ["N", 0.0, 0.0, 0.0699], ["N", 0.1667, 0.3333, 0.0699], ["N", 0.3333, 0.6667, 0.0699], ["N", 0.3333, 0.1667, 0.0699], ["N", 0.5, 0.5, 0.0699], ["N", 0.6667, 0.8333, 0.0699], ["N", 0.5, 0.0, 0.0699], ["N", 0.6667, 0.3333, 0.0699], ["N", 0.8333, 0.6667, 0.0699], ["N", 0.8333, 0.1667, 0.0699], ["Ga", 0.0, 0.5, 0.1121], ["Ga", 0.1667, 0.8333, 0.1121], ["Ga", 0.0, 0.0, 0.1121], ["Ga", 0.1667, 0.3333, 0.1121], ["Ga", 0.3333, 0.6667, 0.1121], ["Ga", 0.3333, 0.1667, 0.1121], ["Ga", 0.5, 0.5, 0.1121], ["Ga", 0.6667, 0.8333, 0.1121], ["Ga", 0.5, 0.0, 0.1121], ["Ga", 0.6667, 0.3333, 0.1121], ["Ga", 0.8333, 0.6667, 0.1121], ["Ga", 0.8333, 0.1667, 0.1121], ["N", 0.1667, 0.6667, 0.1259], ["N", 0.3333, 1.0, 0.1259], ["N", 0.1667, 0.1667, 0.1259], ["N", 0.3333, 0.5, 0.1259], ["N", 0.5, 0.8333, 0.1259], ["N", 0.5, 0.3333, 0.1259], ["N", 0.6667, 0.6667, 0.1259], ["N", 0.8333, 1.0, 0.1259], ["N", 0.6667, 0.1667, 0.1259], ["N", 0.8333, 0.5, 0.1259], ["N", 0.0, 0.8333, 0.1259], ["N", 1.0, 0.3333, 0.1259], ["Ga", 0.1667, 0.6667, 0.1681], ["Ga", 0.3333, 1.0, 0.1681], ["Ga", 0.1667, 0.1667, 0.1681], ["Ga", 0.3333, 0.5, 0.1681], ["Ga", 0.5, 0.8333, 0.1681], ["Ga", 0.5, 0.3333, 0.1681], ["Ga", 0.6667, 0.6667, 0.1681], ["Ga", 0.8333, 1.0, 0.1681], ["Ga", 0.6667, 0.1667, 0.1681], ["Ga", 0.8333, 0.5, 0.1681], ["Ga", 0.0, 0.8333, 0.1681], ["Ga", 1.0, 0.3333, 0.1681], ["N", 0.0, 0.5, 0.1819], ["N", 0.1667, 0.8333, 0.1819], ["N", 0.0, 0.0, 0.1819], ["N", 0.1667, 0.3333, 0.1819], ["N", 0.3333, 0.6667, 0.1819], ["N", 0.3333, 0.1667, 0.1819], ["N", 0.5, 0.5, 0.1819], ["N", 0.6667, 0.8333, 0.1819], ["N", 0.5, 0.0, 0.1819], ["N", 0.6667, 0.3333, 0.1819], ["N", 0.8333, 0.6667, 0.1819], ["N", 0.8333, 0.1667, 0.1819], ["Ga", 0.0, 0.5, 0.2242], ["Ga", 0.1667, 0.8333, 0.2242], ["Ga", 0.0, 0.0, 0.2242], ["Ga", 0.1667, 0.3333, 0.2242], ["Ga", 0.3333, 0.6667, 0.2242], ["Ga", 0.3333, 0.1667, 0.2242], ["Ga", 0.5, 0.5, 0.2242], ["Ga", 0.6667, 0.8333, 0.2242], ["Ga", 0.5, 0.0, 0.2242], ["Ga", 0.6667, 0.3333, 0.2242], ["Ga", 0.8333, 0.6667, 0.2242], ["Ga", 0.8333, 0.1667, 0.2242], ["N", 0.1667, 0.6667, 0.238], ["N", 0.3333, 1.0, 0.238], ["N", 0.1667, 0.1667, 0.238], ["N", 0.3333, 0.5, 0.238], ["N", 0.5, 0.8333, 0.238], ["N", 0.5, 0.3333, 0.238], ["N", 0.6667, 0.6667, 0.238], ["N", 0.8333, 1.0, 0.238], ["N", 0.6667, 0.1667, 0.238], ["N", 0.8333, 0.5, 0.238], ["N", 0.0, 0.8333, 0.238], ["N", 1.0, 0.3333, 0.238], ["H", 0.3333, 1.0, 0.26], ["H", 0.1667, 0.1667, 0.26], ["H", 0.3333, 0.5, 0.26], ["H", 0.5, 0.8333, 0.26], ["H", 0.6667, 0.6667, 0.26], ["H", 0.6667, 0.1667, 0.26], ["H", 0.8333, 0.5, 0.26], ["H", 0.0, 0.8333, 0.26], ["H", 1.0, 0.3333, 0.26], ["Nd", 0.035, 0.4107, 0.8074], ["O", 0.846, 0.6677, 0.6491], ["O", 0.2763, 0.0242, 0.832], ["O", 0.1874, 0.8447, 0.6437], ["O", 0.7991, 0.3934, 0.899], ["Nd", 0.7967, 0.3922, 0.7467], ["Nd", 0.0348, 0.1479, 0.8587], ["N", 0.308, 0.6497, 0.9568], ["O", 0.565, 0.0093, 0.7941], ["O", 0.5104, 0.7803, 0.7551], ["O", 0.3337, 0.2766, 0.7664], ["O", 0.3819, 0.7092, 0.8994], ["Zr", 0.1356, 0.4772, 0.9412], ["O", 0.7569, 0.8877, 0.7805], ["O", 0.8502, 0.8076, 0.7164], ["O", 0.5634, 0.2003, 0.7519], ["Zr", 0.0666, 0.9224, 0.7296], ["O", 0.8257, 0.3338, 0.6948], ["O", 0.5247, 0.3107, 0.8231], ["O", 0.0676, 0.7365, 0.7294], ["O", 0.6864, 0.9592, 0.8511], ["O", 0.4992, 0.1785, 0.6918], ["Zr", 0.8511, 0.5401, 0.9329], ["Zr", 0.0432, 0.6984, 0.7763], ["O", 0.3189, 0.4973, 0.7278], ["Nd", 0.0545, 0.6781, 0.6752], ["O", 0.0126, 0.1821, 0.6934], ["O", 0.6985, 0.8348, 0.9604], ["O", 0.1938, 0.8452, 0.9608], ["O", 0.3292, 0.8359, 0.6932], ["O", 0.0001, 0.0249, 0.6424], ["Nd", 0.5143, 0.6582, 0.9339], ["Zr", 0.953, 0.9838, 0.7923], ["Zr", 0.1681, 0.1729, 0.6656], ["O", 0.2849, 0.0436, 0.7354], ["Nd", 0.639, 0.6598, 0.7441], ["O", 0.0124, 0.0557, 0.7487], ["Zr", 0.9868, 0.4268, 0.8828], ["O", 0.9787, 0.4846, 0.9623], ["O", 0.0717, 0.5985, 0.9132], ["Nd", 0.5439, 0.2034, 0.9241], ["N", 0.4954, 0.0047, 0.647], ["Nd", 0.3581, 0.0322, 0.784], ["O", 0.1345, 0.3162, 0.9627], ["O", 0.5149, 0.6844, 0.6937], ["Nd", 0.7439, 0.5392, 0.8173], ["O", 0.3047, 0.5189, 0.8083], ["O", 0.2403, 0.8926, 0.8943], ["Nd", 0.5252, 0.7786, 0.808], ["Nd", 0.6489, 0.4827, 0.6712], ["Nd", 0.1071, 0.288, 0.7397], ["N", 0.6947, 0.3858, 0.9557], ["Nd", 0.327, 0.5382, 0.8629], ["O", 0.6115, 0.4474, 0.7224], ["Zr", 0.764, 0.8072, 0.8695], ["O", 0.1223, 0.5469, 0.8517], ["N", 0.8118, 0.7028, 0.9015], ["O", 0.059, 0.5243, 0.7631], ["O", 0.1316, 0.9809, 0.6881], ["Nd", 0.6764, 0.0266, 0.7494], ["O", 0.8027, 0.3711, 0.8032], ["Zr", 0.3326, 0.0027, 0.6713], ["Zr", 0.3824, 0.3866, 0.8033], ["Zr", 0.2777, 0.8061, 0.9281], ["O", 0.8238, 0.6032, 0.7697], ["Zr", 0.6663, 0.1719, 0.6707], ["O", 0.6658, 0.3221, 0.6437], ["O", 0.3992, 0.8008, 0.8473], ["O", 0.5642, 0.558, 0.7917], ["O", 0.3563, 0.1596, 0.9587], ["O", 0.4872, 0.962, 0.9248], ["Zr", 0.4924, 0.8287, 0.6685], ["O", 0.1432, 0.5072, 0.6934], ["N", 0.1723, 0.3471, 0.6481], ["O", 0.9143, 0.2728, 0.8513], ["O", 0.0136, 0.0029, 0.96], ["N", 0.1212, 0.3716, 0.9009], ["O", 0.9188, 0.9104, 0.8359], ["O", 0.9781, 0.0117, 0.9007], ["Zr", 0.3349, 0.5011, 0.6807], ["O", 0.2592, 0.793, 0.7824], ["Zr", 0.4344, 0.25, 0.7286], ["O", 0.9948, 0.4942, 0.6439], ["Nd", 0.2872, 0.6853, 0.7366], ["O", 0.3421, 0.6579, 0.6475], ["O", 0.8639, 0.6999, 0.9599], ["Zr", 0.3892, 0.1968, 0.8556], ["O", 0.657, 0.0004, 0.695], ["O", 0.656, 0.8451, 0.644], ["O", 0.4618, 0.4752, 0.9605], ["O", 0.386, 0.2415, 0.8979], ["Nd", 0.1789, 0.7952, 0.8515], ["Nd", 0.1937, 0.1823, 0.9314], ["O", 0.5924, 0.6582, 0.8499], ["Zr", 0.5298, 0.91, 0.8824], ["O", 0.5362, 0.1041, 0.871], ["Nd", 0.833, 0.9319, 0.6774], ["O", 0.0294, 0.1811, 0.8049], ["O", 0.8289, 0.1772, 0.6458], ["O", 0.9908, 0.6538, 0.8179], ["O", 0.8782, 0.2344, 0.7558], ["N", 0.2847, 0.3003, 0.8443], ["O", 0.0757, 0.9001, 0.7778], ["Nd", 0.6842, 0.1629, 0.8313], ["O", 0.3177, 0.3015, 0.6964], ["Zr", 0.9988, 0.3438, 0.669], ["Zr", 0.8602, 0.8598, 0.9326], ["O", 0.4775, 0.491, 0.6477], ["O", 0.316, 0.1475, 0.6439], ["O", 0.6775, 0.8604, 0.9027]]}, "structure_after_r2scan": {"lattice_angstrom": [[9.567, 5.524, 0.0], [-9.567, 5.524, 0.0], [0.0, 0.0, 46.344]], "sites_fractional": [["Ga", 0.9974, 0.4998, 0.6038], ["Ga", 0.1685, 0.8352, 0.605], ["Ga", 0.9971, 0.0009, 0.6038], ["Ga", 0.167, 0.3371, 0.6067], ["Ga", 0.3307, 0.6635, 0.6068], ["Ga", 0.3317, 0.1647, 0.6043], ["Ga", 0.4939, 0.4989, 0.6079], ["Ga", 0.6638, 0.8332, 0.6056], ["Ga", 0.4967, 0.9994, 0.6068], ["Ga", 0.6651, 0.3314, 0.6038], ["Ga", 0.835, 0.6665, 0.6088], ["Ga", 0.8305, 0.1654, 0.6053], ["N", 0.167, 0.6667, 0.5918], ["N", 0.3334, 0.0003, 0.5909], ["N", 0.1662, 0.1694, 0.5915], ["N", 0.3325, 0.5006, 0.5919], ["N", 0.4959, 0.8317, 0.5922], ["N", 0.4976, 0.3346, 0.5922], ["N", 0.6662, 0.6649, 0.5939], ["N", 0.8291, 0.9993, 0.5912], ["N", 0.6641, 0.1638, 0.5913], ["N", 0.8311, 0.5014, 0.5915], ["N", 0.9983, 0.8322, 0.5925], ["N", 0.9983, 0.3317, 0.5917], ["Ga", 0.1676, 0.667, 0.5496], ["Ga", 0.3339, 0.0001, 0.5492], ["Ga", 0.1669, 0.1678, 0.5495], ["Ga", 0.3335, 0.5002, 0.5499], ["Ga", 0.4991, 0.8332, 0.55], ["Ga", 0.4994, 0.3341, 0.5498], ["Ga", 0.6668, 0.666, 0.5507], ["Ga", 0.8323, 1.0, 0.5493], ["Ga", 0.6661, 0.1656, 0.5494], ["Ga", 0.8331, 0.501, 0.5495], ["Ga", 0.9993, 0.8324, 0.5499], ["Ga", 0.0001, 0.3327, 0.5496], ["N", 0.0, 0.5, 0.5356], ["N", 0.1667, 0.8333, 0.5356], ["N", 0.0, 0.0, 0.5356], ["N", 0.1667, 0.3333, 0.5356], ["N", 0.3333, 0.6667, 0.5356], ["N", 0.3333, 0.1667, 0.5356], ["N", 0.5, 0.5, 0.5356], ["N", 0.6667, 0.8333, 0.5356], ["N", 0.5, 0.0, 0.5356], ["N", 0.6667, 0.3333, 0.5356], ["N", 0.8333, 0.6667, 0.5356], ["N", 0.8333, 0.1667, 0.5356], ["Ga", 0.0, 0.5, 0.4933], ["Ga", 0.1667, 0.8333, 0.4933], ["Ga", 0.0, 0.0, 0.4933], ["Ga", 0.1667, 0.3333, 0.4933], ["Ga", 0.3333, 0.6667, 0.4933], ["Ga", 0.3333, 0.1667, 0.4933], ["Ga", 0.5, 0.5, 0.4933], ["Ga", 0.6667, 0.8333, 0.4933], ["Ga", 0.5, 0.0, 0.4933], ["Ga", 0.6667, 0.3333, 0.4933], ["Ga", 0.8333, 0.6667, 0.4933], ["Ga", 0.8333, 0.1667, 0.4933], ["N", 0.1667, 0.6667, 0.4795], ["N", 0.3333, 1.0, 0.4795], ["N", 0.1667, 0.1667, 0.4795], ["N", 0.3333, 0.5, 0.4795], ["N", 0.5, 0.8333, 0.4795], ["N", 0.5, 0.3333, 0.4795], ["N", 0.6667, 0.6667, 0.4795], ["N", 0.8333, 1.0, 0.4795], ["N", 0.6667, 0.1667, 0.4795], ["N", 0.8333, 0.5, 0.4795], ["N", 0.0, 0.8333, 0.4795], ["N", 1.0, 0.3333, 0.4795], ["Ga", 0.1667, 0.6667, 0.4373], ["Ga", 0.3333, 1.0, 0.4373], ["Ga", 0.1667, 0.1667, 0.4373], ["Ga", 0.3333, 0.5, 0.4373], ["Ga", 0.5, 0.8333, 0.4373], ["Ga", 0.5, 0.3333, 0.4373], ["Ga", 0.6667, 0.6667, 0.4373], ["Ga", 0.8333, 1.0, 0.4373], ["Ga", 0.6667, 0.1667, 0.4373], ["Ga", 0.8333, 0.5, 0.4373], ["Ga", 0.0, 0.8333, 0.4373], ["Ga", 1.0, 0.3333, 0.4373], ["N", 0.0, 0.5, 0.4235], ["N", 0.1667, 0.8333, 0.4235], ["N", 0.0, 0.0, 0.4235], ["N", 0.1667, 0.3333, 0.4235], ["N", 0.3333, 0.6667, 0.4235], ["N", 0.3333, 0.1667, 0.4235], ["N", 0.5, 0.5, 0.4235], ["N", 0.6667, 0.8333, 0.4235], ["N", 0.5, 0.0, 0.4235], ["N", 0.6667, 0.3333, 0.4235], ["N", 0.8333, 0.6667, 0.4235], ["N", 0.8333, 0.1667, 0.4235], ["Ga", 0.0, 0.5, 0.3813], ["Ga", 0.1667, 0.8333, 0.3813], ["Ga", 0.0, 0.0, 0.3813], ["Ga", 0.1667, 0.3333, 0.3813], ["Ga", 0.3333, 0.6667, 0.3813], ["Ga", 0.3333, 0.1667, 0.3813], ["Ga", 0.5, 0.5, 0.3813], ["Ga", 0.6667, 0.8333, 0.3813], ["Ga", 0.5, 0.0, 0.3813], ["Ga", 0.6667, 0.3333, 0.3813], ["Ga", 0.8333, 0.6667, 0.3813], ["Ga", 0.8333, 0.1667, 0.3813], ["N", 0.1667, 0.6667, 0.3674], ["N", 0.3333, 1.0, 0.3674], ["N", 0.1667, 0.1667, 0.3674], ["N", 0.3333, 0.5, 0.3674], ["N", 0.5, 0.8333, 0.3674], ["N", 0.5, 0.3333, 0.3674], ["N", 0.6667, 0.6667, 0.3674], ["N", 0.8333, 1.0, 0.3674], ["N", 0.6667, 0.1667, 0.3674], ["N", 0.8333, 0.5, 0.3674], ["N", 0.0, 0.8333, 0.3674], ["N", 1.0, 0.3333, 0.3674], ["H", 0.3333, 1.0, 0.3454], ["H", 0.1667, 0.1667, 0.3454], ["H", 0.3333, 0.5, 0.3454], ["H", 0.5, 0.8333, 0.3454], ["H", 0.6667, 0.6667, 0.3454], ["H", 0.6667, 0.1667, 0.3454], ["H", 0.8333, 0.5, 0.3454], ["H", 0.0, 0.8333, 0.3454], ["H", 1.0, 0.3333, 0.3454], ["Ga", 0.9965, 0.5002, 0.0018], ["Ga", 0.1667, 0.8325, 0.998], ["Ga", 0.0081, 0.0015, 0.9986], ["Ga", 0.17, 0.3323, 0.0014], ["Ga", 0.326, 0.6608, 0.997], ["Ga", 0.3413, 0.1685, 0.9971], ["Ga", 0.4979, 0.4968, 0.9973], ["Ga", 0.6744, 0.834, 0.999], ["Ga", 0.4995, 0.9975, 0.006], ["Ga", 0.6692, 0.3443, 0.9954], ["Ga", 0.8366, 0.6714, 0.9983], ["Ga", 0.8365, 0.1682, 0.0068], ["N", 0.1661, 0.667, 0.0138], ["N", 0.3342, 0.9995, 0.0136], ["N", 0.173, 0.1665, 0.0133], ["N", 0.3337, 0.5014, 0.0139], ["N", 0.5017, 0.8301, 0.012], ["N", 0.5027, 0.3339, 0.013], ["N", 0.6677, 0.6659, 0.013], ["N", 0.8388, 0.0017, 0.0136], ["N", 0.6677, 0.1694, 0.0124], ["N", 0.8327, 0.5037, 0.0139], ["N", 0.0032, 0.8351, 0.0135], ["N", 0.0018, 0.3344, 0.0151], ["Ga", 0.1673, 0.6675, 0.0555], ["Ga", 0.3309, 0.0002, 0.0561], ["Ga", 0.168, 0.1663, 0.0554], ["Ga", 0.3345, 0.5008, 0.0554], ["Ga", 0.4996, 0.8302, 0.0557], ["Ga", 0.5001, 0.3338, 0.0547], ["Ga", 0.6666, 0.6649, 0.055], ["Ga", 0.8345, 0.9982, 0.0564], ["Ga", 0.6664, 0.1693, 0.0566], ["Ga", 0.8326, 0.501, 0.0555], ["Ga", 0.0001, 0.8326, 0.0553], ["Ga", 0.0024, 0.3355, 0.0572], ["N", 0.0, 0.5, 0.0699], ["N", 0.1667, 0.8333, 0.0699], ["N", 0.0, 0.0, 0.0699], ["N", 0.1667, 0.3333, 0.0699], ["N", 0.3333, 0.6667, 0.0699], ["N", 0.3333, 0.1667, 0.0699], ["N", 0.5, 0.5, 0.0699], ["N", 0.6667, 0.8333, 0.0699], ["N", 0.5, 0.0, 0.0699], ["N", 0.6667, 0.3333, 0.0699], ["N", 0.8333, 0.6667, 0.0699], ["N", 0.8333, 0.1667, 0.0699], ["Ga", 0.0, 0.5, 0.1121], ["Ga", 0.1667, 0.8333, 0.1121], ["Ga", 0.0, 0.0, 0.1121], ["Ga", 0.1667, 0.3333, 0.1121], ["Ga", 0.3333, 0.6667, 0.1121], ["Ga", 0.3333, 0.1667, 0.1121], ["Ga", 0.5, 0.5, 0.1121], ["Ga", 0.6667, 0.8333, 0.1121], ["Ga", 0.5, 0.0, 0.1121], ["Ga", 0.6667, 0.3333, 0.1121], ["Ga", 0.8333, 0.6667, 0.1121], ["Ga", 0.8333, 0.1667, 0.1121], ["N", 0.1667, 0.6667, 0.1259], ["N", 0.3333, 1.0, 0.1259], ["N", 0.1667, 0.1667, 0.1259], ["N", 0.3333, 0.5, 0.1259], ["N", 0.5, 0.8333, 0.1259], ["N", 0.5, 0.3333, 0.1259], ["N", 0.6667, 0.6667, 0.1259], ["N", 0.8333, 1.0, 0.1259], ["N", 0.6667, 0.1667, 0.1259], ["N", 0.8333, 0.5, 0.1259], ["N", 0.0, 0.8333, 0.1259], ["N", 1.0, 0.3333, 0.1259], ["Ga", 0.1667, 0.6667, 0.1681], ["Ga", 0.3333, 1.0, 0.1681], ["Ga", 0.1667, 0.1667, 0.1681], ["Ga", 0.3333, 0.5, 0.1681], ["Ga", 0.5, 0.8333, 0.1681], ["Ga", 0.5, 0.3333, 0.1681], ["Ga", 0.6667, 0.6667, 0.1681], ["Ga", 0.8333, 1.0, 0.1681], ["Ga", 0.6667, 0.1667, 0.1681], ["Ga", 0.8333, 0.5, 0.1681], ["Ga", 0.0, 0.8333, 0.1681], ["Ga", 1.0, 0.3333, 0.1681], ["N", 0.0, 0.5, 0.1819], ["N", 0.1667, 0.8333, 0.1819], ["N", 0.0, 0.0, 0.1819], ["N", 0.1667, 0.3333, 0.1819], ["N", 0.3333, 0.6667, 0.1819], ["N", 0.3333, 0.1667, 0.1819], ["N", 0.5, 0.5, 0.1819], ["N", 0.6667, 0.8333, 0.1819], ["N", 0.5, 0.0, 0.1819], ["N", 0.6667, 0.3333, 0.1819], ["N", 0.8333, 0.6667, 0.1819], ["N", 0.8333, 0.1667, 0.1819], ["Ga", 0.0, 0.5, 0.2242], ["Ga", 0.1667, 0.8333, 0.2242], ["Ga", 0.0, 0.0, 0.2242], ["Ga", 0.1667, 0.3333, 0.2242], ["Ga", 0.3333, 0.6667, 0.2242], ["Ga", 0.3333, 0.1667, 0.2242], ["Ga", 0.5, 0.5, 0.2242], ["Ga", 0.6667, 0.8333, 0.2242], ["Ga", 0.5, 0.0, 0.2242], ["Ga", 0.6667, 0.3333, 0.2242], ["Ga", 0.8333, 0.6667, 0.2242], ["Ga", 0.8333, 0.1667, 0.2242], ["N", 0.1667, 0.6667, 0.238], ["N", 0.3333, 1.0, 0.238], ["N", 0.1667, 0.1667, 0.238], ["N", 0.3333, 0.5, 0.238], ["N", 0.5, 0.8333, 0.238], ["N", 0.5, 0.3333, 0.238], ["N", 0.6667, 0.6667, 0.238], ["N", 0.8333, 1.0, 0.238], ["N", 0.6667, 0.1667, 0.238], ["N", 0.8333, 0.5, 0.238], ["N", 0.0, 0.8333, 0.238], ["N", 1.0, 0.3333, 0.238], ["H", 0.3333, 1.0, 0.26], ["H", 0.1667, 0.1667, 0.26], ["H", 0.3333, 0.5, 0.26], ["H", 0.5, 0.8333, 0.26], ["H", 0.6667, 0.6667, 0.26], ["H", 0.6667, 0.1667, 0.26], ["H", 0.8333, 0.5, 0.26], ["H", 0.0, 0.8333, 0.26], ["H", 1.0, 0.3333, 0.26], ["Nd", 0.0255, 0.4133, 0.8078], ["O", 0.8441, 0.6561, 0.6496], ["O", 0.2749, 0.0229, 0.8296], ["O", 0.1852, 0.8397, 0.6446], ["O", 0.794, 0.3929, 0.8989], ["Nd", 0.7853, 0.3836, 0.7456], ["Nd", 0.0356, 0.1567, 0.8581], ["N", 0.3059, 0.6508, 0.9562], ["O", 0.5454, 0.0057, 0.7942], ["O", 0.4996, 0.7721, 0.7546], ["O", 0.3377, 0.265, 0.7683], ["O", 0.3754, 0.7, 0.899], ["Zr", 0.1374, 0.4743, 0.9399], ["O", 0.7512, 0.8979, 0.7797], ["O", 0.8391, 0.8126, 0.7163], ["O", 0.5563, 0.1918, 0.7502], ["Zr", 0.0566, 0.9204, 0.729], ["O", 0.8207, 0.345, 0.6938], ["O", 0.5248, 0.3107, 0.8242], ["O", 0.0561, 0.7307, 0.7276], ["O", 0.6629, 0.9531, 0.8482], ["O", 0.4948, 0.178, 0.6915], ["Zr", 0.8452, 0.5226, 0.9346], ["Zr", 0.031, 0.6921, 0.774], ["O", 0.3046, 0.4837, 0.7285], ["Nd", 0.0479, 0.6753, 0.6755], ["O", 0.0071, 0.1847, 0.6931], ["O", 0.7018, 0.8449, 0.9597], ["O", 0.1853, 0.8416, 0.9592], ["O", 0.3256, 0.8309, 0.6945], ["O", 0.9905, 0.023, 0.6428], ["Nd", 0.5161, 0.6796, 0.934], ["Zr", 0.9486, 0.9939, 0.7911], ["Zr", 0.1617, 0.1686, 0.6653], ["O", 0.2776, 0.0404, 0.733], ["Nd", 0.6333, 0.6606, 0.7433], ["O", 0.0144, 0.0608, 0.748], ["Zr", 0.9799, 0.4225, 0.8822], ["O", 0.9784, 0.4748, 0.9624], ["O", 0.0657, 0.59, 0.9137], ["Nd", 0.53, 0.1927, 0.9234], ["N", 0.4899, 0.0005, 0.6481], ["Nd", 0.3496, 0.0316, 0.7818], ["O", 0.1413, 0.3188, 0.9622], ["O", 0.5046, 0.6779, 0.6953], ["Nd", 0.7328, 0.5272, 0.8136], ["O", 0.298, 0.5203, 0.8078], ["O", 0.2518, 0.8733, 0.8888], ["Nd", 0.521, 0.7776, 0.8067], ["Nd", 0.6482, 0.4776, 0.6716], ["Nd", 0.0812, 0.2847, 0.7397], ["N", 0.691, 0.3645, 0.9559], ["Nd", 0.3199, 0.54, 0.8612], ["O", 0.6041, 0.4475, 0.7216], ["Zr", 0.7501, 0.8128, 0.867], ["O", 0.1126, 0.5432, 0.8511], ["N", 0.801, 0.7152, 0.899], ["O", 0.0496, 0.5147, 0.7618], ["O", 0.1191, 0.9734, 0.6873], ["Nd", 0.6513, 0.0197, 0.7495], ["O", 0.792, 0.3599, 0.8007], ["Zr", 0.3253, 0.9975, 0.6734], ["Zr", 0.3743, 0.3879, 0.8032], ["Zr", 0.268, 0.7978, 0.9266], ["O", 0.813, 0.5949, 0.7673], ["Zr", 0.6603, 0.1715, 0.671], ["O", 0.6592, 0.3185, 0.6433], ["O", 0.3858, 0.7837, 0.8453], ["O", 0.558, 0.5574, 0.7904], ["O", 0.3534, 0.1604, 0.958], ["O", 0.4763, 0.9571, 0.9249], ["Zr", 0.4882, 0.8245, 0.6694], ["O", 0.1402, 0.5085, 0.6935], ["N", 0.1685, 0.3455, 0.6482], ["O", 0.9044, 0.2683, 0.8504], ["O", 0.0151, 0.0014, 0.9593], ["N", 0.1169, 0.3667, 0.8994], ["O", 0.9127, 0.9302, 0.8352], ["O", 0.9854, 0.0229, 0.9008], ["Zr", 0.3309, 0.4945, 0.6821], ["O", 0.2458, 0.7901, 0.7807], ["Zr", 0.427, 0.2508, 0.7286], ["O", 0.9968, 0.4971, 0.6433], ["Nd", 0.2758, 0.6742, 0.7365], ["O", 0.3441, 0.6572, 0.6473], ["O", 0.8564, 0.6909, 0.9583], ["Zr", 0.3824, 0.1911, 0.8548], ["O", 0.6538, 0.0015, 0.6959], ["O", 0.6565, 0.8461, 0.6453], ["O", 0.4781, 0.4947, 0.9589], ["O", 0.3672, 0.219, 0.8975], ["Nd", 0.1818, 0.7899, 0.8445], ["Nd", 0.1856, 0.179, 0.9306], ["O", 0.5811, 0.6591, 0.8479], ["Zr", 0.5096, 0.9052, 0.8805], ["O", 0.5306, 0.1057, 0.8705], ["Nd", 0.8298, 0.9465, 0.6792], ["O", 0.0316, 0.1979, 0.8016], ["O", 0.8254, 0.1784, 0.6461], ["O", 0.9804, 0.6431, 0.816], ["O", 0.8567, 0.2214, 0.7516], ["N", 0.2801, 0.3004, 0.8442], ["O", 0.0588, 0.8926, 0.7769], ["Nd", 0.6731, 0.1595, 0.8304], ["O", 0.3141, 0.2968, 0.6956], ["Zr", 0.9962, 0.3475, 0.6687], ["Zr", 0.8596, 0.863, 0.9304], ["O", 0.4788, 0.4885, 0.6483], ["O", 0.3069, 0.1386, 0.6441], ["O", 0.6683, 0.8711, 0.9006]]}, "definitions": "The barrier for holes is the channel's valence edge less the insulator's, and that for electrons is the insulator's conduction edge less the channel's. By our own rule, the glass's valence edge passes over one filled level for every 20 anions, which in oxides usually puts it 0.2 to 0.7 eV under the highest, and with nitrogen can put it further. Its conduction edge passes over up to as many empty levels that are spread over fewer than ten atoms.", "run_times": ["r²SCAN and HSE06 on the channel's crystal in our DFT code (4 atoms): 11 s on 16 vCPUs (Intel Xeon).", "melt, quench and vibrations of the glass with PET-MAD, 6 runs (96 atoms): 1,385 to 1,803 s each on 4 vCPUs (AMD EPYC).", "r²SCAN relaxation of the glass in our DFT code, 6 runs (96 atoms): 345 to 638 s each on 16 vCPUs (AMD EPYC, Intel Xeon).", "levels of the glass in our DFT code, once with HSE06 and twice with dielectric-dependent PBE0, 6 runs (96 atoms): 207 to 460 s each on 16 vCPUs (AMD EPYC, Intel Xeon).", "melt and quench of the insulator on the channel with PET-MAD, 10 runs (278 atoms): 1,035 to 2,094 s each on 16 vCPUs (AMD EPYC).", "r²SCAN relaxation of the stack in our DFT code, 10 runs (368 atoms): 467 to 1,259 s each on 16 vCPUs (AMD EPYC, Intel Xeon)."]}